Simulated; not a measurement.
{"formula": "LaPt2P2", "space_group": "I4/mmm", "property": "optical response and colour of a metal", "method": {"name": "r²SCAN", "program": "dft", "known_error": "In our tests on 21 metals, its reflectance near 633 nm missed the measured one by 4 percentage points in the median, but by 19 to 28 in copper, TiN and AuAl₂, and in an earlier test by 38 in VN."}, "notes": ["The spectrum is that of independent particles, without local fields or spin–orbit coupling. The free electrons' damping isn't calculated, but taken as 0.1 eV. The transitions between bands are smeared by 0.1 eV, and their lifetimes, which would smooth peaks and dips, are left out.", "A reflectance is a flat surface's at normal incidence, and the colour is that of its mirror reflection in daylight. They and ε are means over polarisations. The film is free-standing and has that mean ε, and the sunlight is AM1.5G. The sphere is far smaller than the wavelength, and a value for a range is a mean over photon energy.", "r²SCAN misplaces the f levels of La, so the transitions from or to them are unreliable.", "The lowest plasmon is taken as the first energy at which ε₁ rises through zero with an ε₂ under 2, or under 5 if that zero is sharp. The strongest peak of energy loss can lie far higher. Over 8 eV ε₁ often grazes zero, so the plasmon can be many eV wide, and another zero could have counted. Its energy hasn't been tested against measurement."], "caution": "The crystal's structure or ground state is in some doubt; see the notes after the results.", "structure": {"cell": {"a": 4.324, "c": 19.27}, "sites": [["La", "4e", 0, 0, 0.1256], ["Pt", "4c", 0, 0.5, 0], ["Pt", "4e", 0, 0, 0.3049], ["P", "4d", 0, 0.5, 0.25], ["P", "4e", 0, 0, 0.4302]], "relaxed_in": "r²SCAN", "starting_structure": "a guess, made by putting other elements into another crystal's structure, and relaxing or resizing it with learned potentials"}, "values": {"unscreened_plasma_energy_of_free_electrons_eV": 3.04, "least_unscreened_plasma_energy_over_polarisations_eV": 2.23, "polarisation_of_plasmon_and_onset": "across c", "lowest_plasmon_eV": 16.66, "interband_onset_eV": null, "reflectance_percent": {"450 nm": 45, "550 nm": 46, "633 nm": 47, "650 nm": 47}, "permittivity_at_633_nm": {"ε1": 6.3, "ε2": 17}, "interband_ε2": {"0.5 eV": 29, "0.75 eV": 24, "1 eV": 21, "1.25 eV": 23, "1.5 eV": 19, "2 eV": 17, "3 eV": 13, "5 eV": 9.4}, "colour_CIELAB": {"L*": 74, "a*": 0, "b*": 1, "C*": 1}, "sunlight_absorbed_by_an_opaque_piece_percent": 51, "daylight_through_a_10_nm_film_percent": 27, "width_of_hyperbolic_range_eV": 0.0, "absorption_of_a_small_sphere_in_water_um2_per_um3": {"400 to 700 nm": 13, "700 to 1350 nm": 4.9}, "mean_interband_ε2_from_800_to_2500_nm": 22}, "ground_state": {"method": "r²SCAN", "program": "dft", "energy_above_hull_meV_per_atom": 83, "magnetic_order": "none"}, "notes_on_the_results": {"notes": ["The free electrons' plasma energy is 3.04 eV (3.4 across c and 2.2 along c). The plasmon is given for light polarised across c, where the crystal conducts best. That polarisation's ε₁ first rises through zero at 0.64 eV, but with an ε₂ of 35 that is too damped to count as a plasmon. The lowest zero that is sharp, or has little loss, is the plasmon at 16.66 eV.", "For light polarised across c, the ε₂ of the transitions between bands is already over 1 at 0.3 eV, the lowest energy that is looked at, so no onset is given. A clear window, in which it stays under 1 just above the plasmon, is looked for only where the plasmon lies under 5 eV.", "The absorption of a small sphere of it in water has no strong, clear peak between 0.5 and 5 eV, but rises to 48 μm² per μm³ by 5 eV. The sphere's plasmon needs ε₁ near −3.5 and a small ε₂.", "From 7.18 eV to 7.46 eV, ε₁ is negative for one polarisation and positive for another, and that is the widest of several such stretches. But to count as hyperbolic it has to be larger in size than ε₂ in both, and no such range is 0.05 eV wide. Within that stretch it comes nearest at 7.40 eV, where ε is −0.41 + 8.0i across c and 1.3 + 9.9i along c.", "The remaining notes are on the crystal's structure and ground state.", "Learned potentials relaxed some other structures of this formula and put them higher, and DFT didn't calculate them, so one may still be lower."]}, "run_times": {"this_property": ["r²SCAN single point with independent-particle optics (10 atoms, 400 k-points, 200-point k-mesh for the optics, 156 bands, k·p interpolation between the k-points): 91 s on 4 vCPUs (AMD EPYC)."]}}